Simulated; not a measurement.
{"formula": "BaLaCrO4", "space_group": "I4mm", "property": "refractive index and optical absorption", "method": {"name": "r²SCAN+U by independent particles, moved to HSE06's gap, without excitons, local fields, phonons or spin–orbit coupling", "program": "dft", "known_error": "We have no test on magnets, and in our tests on 54 other crystals with direct gaps over 1.2 eV, it missed the refractive index measured below the gap by 3% on average."}, "notes": ["In a magnet one shift for all transitions is crude, and those within an ion's own shell, which colour many such crystals, are missing. r²SCAN+U misplaces the f levels of La, so the transitions from or to them are unreliable.", "The onsets share the error of HSE06's gap. In our tests on 44 magnetic insulators of 3d metals, HSE06 missed the measured gap, mostly an edge of absorption, by 0.7 eV on average, and was usually too wide.", "The remaining notes are on the crystal's structure and ground state.", "In our tests on oxides, the gap in r²SCAN with a U missed measured ones by 0.5 eV on average, and was about as often too wide as too narrow.", "r²SCAN+U can choose the wrong magnetic order, or give one to a crystal that really has none."], "caution": "Some of these results are doubtful; see the notes after them.", "structure": {"cell": {"a": 3.934, "c": 12.773}, "sites": [["Ba", "2a", 0, 0, 0], ["La", "2a", 0, 0, 0.2829], ["Cr", "2a", 0, 0, 0.645], ["O", "2a", 0, 0, 0.4738], ["O", "2a", 0, 0, 0.8008], ["O", "4b", 0, 0.5, 0.1547]], "relaxed_in": "r²SCAN+U (U = 1 eV on Cr)", "starting_structure": "a calculated one from the Alexandria database"}, "values": {"refractive_index_at_long_wavelengths": 2.11, "electronic_permittivity": 4.46, "refractive_index_at_589_nm": 2.16, "refractive_index_at_589_nm_by_polarisation": {"across c": 2.14, "along c": 2.2}, "birefringence_at_long_wavelengths": 0.061, "birefringence_at_589_nm": 0.066, "abbe_number": 32, "onset_of_direct_absorption_at_1_per_μm_eV": 4.45, "onset_above_band_gap_eV": 0.63, "onset_of_direct_absorption_at_10_per_μm_eV": 5.29, "direct_absorption_at_589_nm_per_μm": 0, "efficiency_of_an_ideal_solar_cell_0.5_μm_thick_by_direct_absorption_percent": 0.0}, "ground_state": {"method": "r²SCAN+U", "program": "dft", "energy_above_hull_meV_per_atom": 6, "magnetic_order": "antiferromagnetic"}, "notes_on_the_results": {"notes": ["Every transition is moved up by 1.20 eV, which makes the least direct gap 3.86 eV, as in HSE06. The band gap in HSE06 is 3.82 eV, and without phonons nothing is absorbed between the two.", "The transition across r²SCAN+U's least direct gap is forbidden or nearly so: its Kane energy 2|p|²/m is under 0.01 eV. The first transition at that point whose mean Kane energy is 1 eV or more lies 1.40 eV higher.", "Direct absorption that is under 1 per μm, but can still matter in a thick piece, begins at the least direct gap of 3.86 eV.", "Some polarisation reaches 1 per μm at 4.42 eV, and at 4.51 eV all of them do, a spread of 0.09 eV. By axis, it is first reached at 4.43 eV across c and 4.51 eV along c.", "Up to 11 eV, the mean ε₂, smoothed, has peaks of 0.70 at 4.9 eV and 6.6 at 8.5 eV.", "The order of its spins splits polarisations that the given structure makes alike, so the spread of the onsets is unsure, and the birefringence may owe something to that order."]}, "run_times": {"this_property": ["HSE06 single point with band energies (14 atoms, 36 k-points, bands at 3 k-points, spin-polarised): 33 s on 16 vCPUs (AMD EPYC).", "r²SCAN+U single point with independent-particle optics, 2 runs (14 atoms, 200 k-points, spin-polarised): 39 s (1 k-point for the optics, 67 empty bands) and 10 min (87 empty bands) on 16 vCPUs (AMD EPYC).", "Together these used 3.0 vCPU-hours."]}}